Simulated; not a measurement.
{"formula": "Mg2Pd3Ga2", "space_group": "C2/m", "property": "Bader charges", "method": {"name": "r²SCAN, with Bader's analysis of the density", "program": "our DFT code", "known_error": "In our tests on over 100 crystals, our DFT code's and VASP's mean charges of an element differed by 0.01 e in the median, and by about 0.3 e at most, in perchlorates, where our DFT code's match a calculation with all the electrons."}, "notes": ["Sites are numbered by element in the order of the structure's list, and are given only where an element's atoms differ by 0.05 e or more.", "A Bader charge is not an oxidation state: in a salt it's usually smaller, and in an alloy it also counts how the atoms share the space.", "Our own script averages the atoms' charges, and gives any maximum of the density on a bond between two like atoms of a non-metal or metalloid to those atoms.", "Electrons between the atoms, as in an electride, count as an atom's unless the density has a maximum there."], "structure": {"cell": {"a": 7.632, "b": 4.398, "c": 7.28, "beta": 110.15}, "sites": [["Mg", "4i", 0.3813, 0, 0.146], ["Pd", "2a", 0, 0, 0], ["Pd", "4i", 0.2492, 0, 0.7433], ["Ga", "4i", 0.1245, 0, 0.3789]], "relaxed_in": "r²SCAN", "starting_structure": "a calculated one from the Alexandria database"}, "values": {"mean_charges_e": {"Mg": 1.59, "Pd": -1.26, "Ga": 0.3}, "charges_of_unlike_sites_e": {"Pd1": -1.21, "Pd2": -1.28}, "mean_basin_volumes_Å3": {"Mg": 5.7, "Pd": 23.3, "Ga": 16.7}}, "ground_state": {"method": "r²SCAN", "program": "our DFT code", "energy_above_hull_meV_per_atom": 21, "magnetic_order": "none"}, "notes_on_the_results": {"notes": ["The remaining notes are on the crystal's structure and ground state.", "The crystal's structure is within 0.1 Å of space group R-3m."]}, "run_times": {"this_property": ["Our DFT code, r²SCAN single point with Bader charges (7 atoms, 726 k-points): 33 s on 4 vCPUs (AMD EPYC)."]}}